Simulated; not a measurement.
{"formula": "C4H8N2O4", "space_group": "Pbca", "property": "electric field gradients and quadrupole couplings", "method": {"name": "r²SCAN+rVV10", "program": "dft", "known_error": "In our tests on 74 crystals, 83 quadrupole couplings of various elements lay typically 10% from the measured ones, and within 25% four times in five, though small ones can be far off."}, "notes": ["The gradients are for atoms at rest. Vzz is the tensor's principal value of largest size. A coupling is the size of eQVzz/h, for the isotope's tabulated quadrupole moment Q (Stone, IAEA, INDC(NDS)-0833, 2021). A site's number counts its element's sites in the structure's order.", "Our tests had no ²H, and no ¹⁴N in a molecule. Where water or a CH₃, NH₃ or NH₄ group turns, a measured coupling is an average, and can be far smaller.", "The remaining notes are on the crystal's structure and ground state.", "In a crystal of molecules, the gap in r²SCAN+rVV10 was typically 35 to 45% narrower than by G₀W₀ in our tests."], "caution": "Some of these results are doubtful; see the notes after them.", "values": {"sites": {"C1": {"Vzz_1e21_V_per_m2": -3.0, "asymmetry": 0.9}, "C2": {"Vzz_1e21_V_per_m2": 4.14, "asymmetry": 0.55}, "H1": {"Vzz_1e21_V_per_m2": 2.56, "asymmetry": 0.04, "isotope": "2H", "quadrupole_coupling_size_MHz": 0.177, "highest_NQR_line_MHz": 0.134}, "H2": {"Vzz_1e21_V_per_m2": 2.92, "asymmetry": 0.23, "isotope": "2H", "quadrupole_coupling_size_MHz": 0.202, "highest_NQR_line_MHz": 0.163}, "H3": {"Vzz_1e21_V_per_m2": 2.69, "asymmetry": 0.19, "isotope": "2H", "quadrupole_coupling_size_MHz": 0.186, "highest_NQR_line_MHz": 0.148}, "H4": {"Vzz_1e21_V_per_m2": 2.5, "asymmetry": 0.09, "isotope": "2H", "quadrupole_coupling_size_MHz": 0.173, "highest_NQR_line_MHz": 0.134}, "O1": {"Vzz_1e21_V_per_m2": -12.9, "asymmetry": 0.51, "isotope": "17O", "quadrupole_coupling_size_MHz": 8.0, "highest_NQR_line_MHz": 2.29}, "O2": {"Vzz_1e21_V_per_m2": 15.9, "asymmetry": 0.97, "isotope": "17O", "quadrupole_coupling_size_MHz": 9.82, "highest_NQR_line_MHz": 2.61}, "N": {"Vzz_1e21_V_per_m2": -6.48, "asymmetry": 0.38, "Vzz_axis": "at 88° to the line to its nearest atom, an H", "isotope": "14N", "quadrupole_coupling_size_MHz": 3.2, "highest_NQR_line_MHz": 2.71}}}, "structure": {"cell": {"a": 6.352, "b": 7.157, "c": 12.658}, "sites": [["C", "8c", 0.0457, 0.0187, 0.0548], ["C", "8c", 0.1247, 0.6684, 0.2941], ["H", "8c", 0.0275, 0.6063, 0.6041], ["H", "8c", 0.1288, 0.7271, 0.9432], ["H", "8c", 0.1708, 0.5569, 0.1126], ["H", "8c", 0.2198, 0.7111, 0.7701], ["O", "8c", 0.0688, 0.5465, 0.23], ["O", "8c", 0.2411, 0.5638, 0.0423], ["N", "8c", 0.0741, 0.6672, 0.396]], "relaxed_in": "r²SCAN+rVV10", "starting_structure": "a measured one from the Crystallography Open Database"}, "ground_state": {"method": "r²SCAN+rVV10", "program": "dft", "energy_above_hull_meV_per_atom": 172, "magnetic_order": "none"}, "notes_on_the_results": {"notes": ["By Löwdin's projections, N's p orbital along the axis of Vzz holds 1.57 electrons, and the two across it 1.24 each on average. These counts move charge from anions to cations, so they compare only between sites with like neighbours, and to about 0.03 electron. In our tests such counts followed large changes of a gradient, but not always those of about 10%.", "Where the asymmetry is near 1, Vzz's sign and axis say little."]}, "run_times": {"this_property": ["r²SCAN+rVV10 single point with electric field gradients (72 atoms, 72 k-points): 11 s on 16 vCPUs (AMD EPYC).", "r²SCAN+rVV10 single point (72 atoms, 72 k-points): 18 s on 16 vCPUs (AMD EPYC).", "Together these used 7.7 vCPU-minutes."]}}